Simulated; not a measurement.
{"formula": "BSF", "space_group": "P2_1/m", "property": "orbital make-up of the electronic states", "method": {"name": "r²SCAN+rVV10, with Löwdin's projections of the states", "program": "our DFT code", "known_error": "In our tests on 61 crystals, our DFT code and VASP agreed within 0.05 eV on a centre and 1 point on a share nine times in ten, but another choice of orbitals often changes a share by 10 to 60% of itself, and typically moves a centre by 0.1 eV, or by 0.3 for an early metal's d and 0.7 for a metal's p."}, "notes": ["Our DFT code projects the states on free atoms' orbitals, made orthogonal by Löwdin's method, and our own script averages over energy, so counts and shares are approximate.", "A shell's centre is the mean energy of the middle 80% of its filled states, over all its element's atoms, and its marks are the means around their 10% and 90% points. Its count includes its share of the bonds, so a formally empty shell has one too.", "What a shell has below the lowest energy that is counted, as in the 2s bands of N, O and F, is left out, so its count can be short.", "Energies are from the valence-band top, and states are counted down to −12 eV. A shell may have gaps between its marks, so its centre is a mean and needn't be a level. Weight in a distant band can pull a mark far out, and the centre too.", "The shares of the highest filled and the lowest empty state are means over any states that are degenerate with them. Those within 0.3 eV can differ, since a flatter band nearby can outweigh that state.", "The remaining notes are on the crystal's structure and ground state.", "The gap in r²SCAN+rVV10 is typically 20 to 30% too narrow, by our tests."], "caution": "Some of these results are doubtful; see the notes after them.", "values": {"filled_shells": {"B 2p": {"electrons_per_atom": 1.3, "centre_eV": -4.69, "lower_mark_eV": -6.8, "upper_mark_eV": -1.4}, "S 3p": {"electrons_per_atom": 4.1, "centre_eV": -2.73, "lower_mark_eV": -6.5, "upper_mark_eV": -0.5}, "F 2p": {"electrons_per_atom": 5.5, "centre_eV": -5.37, "lower_mark_eV": -7.7, "upper_mark_eV": -2.4}}, "shares_within_0.3_eV_of_the_valence_band_top_percent": {"S 3p": 81, "B 2p": 11, "F 2p": 7, "the rest": 2}, "shares_within_0.3_eV_of_the_conduction_band_bottom_percent": {"B 2p": 30, "S 3p": 18, "the rest": 52}, "shares_of_the_highest_filled_state_percent": {"S 3p": 74, "B 2p": 17, "F 2p": 8, "the rest": 1}, "shares_of_the_lowest_empty_state_percent": {"S 3p": 22, "B 2p": 21, "the rest": 57}}, "structure": {"cell": {"a": 4.895, "b": 3.068, "c": 5.971, "beta": 94.47}, "sites": [["B", "2e", 0.0291, 0.25, 0.3297], ["S", "2e", 0.2141, 0.25, 0.6422], ["F", "2e", 0.1891, 0.25, 0.1585]], "relaxed_in": "r²SCAN+rVV10", "starting_structure": "a calculated one from the Alexandria database"}, "ground_state": {"method": "r²SCAN+rVV10", "program": "our DFT code", "energy_above_hull_meV_per_atom": 73, "magnetic_order": "none"}, "notes_on_the_results": {"notes": ["The rest of the states lies in shells that aren't named, such as most elements' outer s, or in no orbital, as between the atoms. At the conduction-band bottom it is so large that the named shells are a poor description.", "The remaining notes are on the crystal's structure and ground state.", "The crystal lies 73 meV per atom above another structure of this formula, one from our own calculations in space group P3m1, whose strongest bonds, judged by their lengths, form layers."]}, "run_times": {"this_property": ["Our DFT code, r²SCAN+rVV10 single point with density of states (6 atoms, 200 k-points, 2,160-point k-mesh for the density of states): 10 s on 16 vCPUs (Intel Xeon)."]}}